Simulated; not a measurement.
{"formula": "LaCu11Ga", "space_group": "C2/m", "property": "plasma frequency and Fermi velocity", "method": {"name": "r²SCAN", "program": "The DFT code and BoltzTraP2 26.3.1", "known_error": "In our tests on 28 metals, its plasma frequencies missed the measured ones by 13% in the median and were mostly too high, most of all in the magnets Fe and FeSn, at 1.7 and 2.6 times the measured."}, "notes": ["BoltzTraP2 interpolated the bands from 2529 irreducible k-points. The sums over the Fermi surface are at 300 K, without spin–orbit coupling. The plasma frequency is Drude's, unscreened. All electrons are taken to have one mean free path λ, which isn't calculated. Correlations that make electrons heavier are left out."], "structure": {"cell": {"a": 4.821, "b": 11.917, "c": 6.573, "beta": 110.44}, "sites": [["La", "2a", 0, 0, 0], ["Cu", "2c", 0, 0, 0.5], ["Cu", "4e", 0.25, 0.25, 0], ["Cu", "8j", 0.1121, 0.3827, 0.2318], ["Cu", "8j", 0.1631, 0.1809, 0.3545], ["Ga", "2d", 0, 0.5, 0.5]], "relaxed_in": "r²SCAN", "starting_structure": "a calculated one from the Alexandria database"}, "values": {"plasma_frequency_eV": 4.31, "rms_fermi_velocity_1e5_m_per_s": 5.48, "resistivity_times_mean_free_path_1e-16_ohm_m2": 15.5, "lowest_plasma_frequency_eV": 3.56, "highest_plasma_frequency_eV": 4.66, "resistivity_times_mean_free_path_along_best_axis_1e-16_ohm_m2": 13.5, "resistivity_times_mean_free_path_along_worst_axis_1e-16_ohm_m2": 20.6}, "ground_state": {"method": "r²SCAN", "program": "dft", "energy_above_hull_meV_per_atom": 41, "magnetic_order": "none"}, "notes_on_the_results": {"notes": ["The plasma frequency is 4.66 eV at 5° from the normal to the ab plane, 4.61 along b and 3.56 at 5° from a, with a root mean square of 4.31. On their own k-mesh, these sums have 0.32 states per eV and atom at the Fermi level.", "The resistivity times λ is 13.5 × 10⁻¹⁶ Ω m² at 6° from the normal to the ab plane, 14.2 along b and 20.6 at 6° from a, with a harmonic mean of 15.5."]}, "run_times": {"this_property": ["r²SCAN single point with band energies, 11 runs (13 atoms, 324 k-points): from 15 s (bands at 138 k-points) to 62 s (bands at 320 k-points) on 16 vCPUs, summing to 6.7 min.", "BoltzTraP2, band interpolation and Boltzmann transport, 4 runs (13 atoms, 5 bands): from 4 s (138 irreducible k-points) to 32 s (2,529 irreducible k-points) on 4 vCPUs (AMD EPYC), summing to 47 s.", "Together these used 1.8 vCPU-hours."]}}